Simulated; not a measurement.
{"formula": "Ba2SmNbO6", "space_group": "Fm-3m", "property": "Seebeck coefficient against doping and temperature", "of": {"carriers": "electrons"}, "method": {"name": "Boltzmann equation at a constant relaxation time, on r²SCAN's bands with spin–orbit coupling", "program": "VASP 6.6.1 and BoltzTraP2 26.3.1", "known_error": "In our only tests with gaps over 1 eV in r²SCAN, on three oxides and TiCoSb, whose gaps reach 2.2 eV, it fell short of all 14 measured coefficients, typically by a third."}, "notes": ["The bands are VASP's, with its own PAW files, since our DFT code can't give spin–orbit coupling with the PAW files that we made to hold 4f in the core. So their gap without the coupling can differ from the ground state's.", "BoltzTraP2 interpolated the bands from 115 k-points that symmetry leaves distinct, and misses further points near the edges by about 1 meV.", "Each mass is that of one parabolic band with as many electrons and the same conductivity or Seebeck coefficient.", "While one sign of carrier conducts, the coefficient depends on how the relaxation time changes with energy, and not on its length. The second set of values has scattering in proportion to the density of states, which in doped crystals missed measurements by more, nearly always falling short, and sometimes had the wrong sign.", "Doping only moves the Fermi level in the static crystal's bands, which is crude at 10²¹ per cm³. Phonon drag and polarons are left out, and whether the crystal can be so doped or so heated isn't calculated.", "The remaining notes are on the crystal's structure and ground state.", "A real form can lie above another if it is made at high pressure or temperature. DFT can also misrank two forms, as r²SCAN puts rutile above anatase, and hcp Co above bcc.", "Sm is calculated as trivalent, with its 4f electrons held in the core, so their moment and levels are left out. Its PAW file is pslibrary's, regenerated with an added f projector that was set by agreement with VASP.", "Sm's empty 4f level may really lie below the conduction band, and narrow the gap.", "The gap in r²SCAN is usually too narrow, unless a real 4f level lies inside it."], "caution": "Some of these results are doubtful; see the notes after them.", "structure": {"cell": {"a": 8.566}, "sites": [["Ba", "8c", 0.25, 0.25, 0.25], ["Sm", "4a", 0, 0, 0], ["Nb", "4b", 0.5, 0.5, 0.5], ["O", "24e", 0.2673, 0, 0]], "relaxed_in": "r²SCAN", "starting_structure": "a calculated one from the Materials Project"}, "values": {"net_doping_per_cm3": [1e+18, 1e+19, 1e+20, 1e+21], "seebeck_coefficient_microvolt_per_K": {"300 K": [-668, -470, -273, -88], "600 K": [-732, -534, -335, -141], "900 K": [-768, -570, -371, -175]}, "seebeck_coefficient_with_scattering_by_density_of_states_microvolt_per_K": {"300 K": [-617, -421, -239, -81], "600 K": [-712, -514, -318, -131], "900 K": [-752, -554, -356, -162]}, "conductivity_over_relaxation_time_1e18_per_ohm_m_s": {"300 K": [0.037, 0.37, 3.7, 36], "600 K": [0.036, 0.36, 3.6, 35], "900 K": [0.035, 0.35, 3.5, 34]}, "fermi_level_above_the_conduction_band_bottom_eV": {"300 K": [-0.13, -0.07, 0.0, 0.1], "600 K": [-0.31, -0.19, -0.07, 0.08], "900 K": [-0.52, -0.34, -0.16, 0.06]}, "conductivity_mass_in_electron_masses": {"300 K": [0.75, 0.75, 0.75, 0.77], "600 K": [0.78, 0.78, 0.78, 0.8], "900 K": [0.81, 0.81, 0.81, 0.83]}, "seebeck_mass_in_electron_masses": {"300 K": [3.9, 3.9, 3.8, 3.1], "600 K": [3.2, 3.2, 3.1, 2.8], "900 K": [2.8, 2.8, 2.8, 2.6]}, "highest_power_factor_over_relaxation_time_1e10_W_per_m_K2_s": {"300 K": 37, "600 K": 72, "900 K": 100}, "doping_at_that_power_factor_per_cm3": {"300 K": 4e+20, "600 K": 7e+20, "900 K": 1e+21}, "seebeck_coefficient_at_that_power_factor_microvolt_per_K": {"300 K": -164, "600 K": -169, "900 K": -175}, "gap_of_these_bands_eV": 3.47}, "ground_state": {"method": "r²SCAN", "program": "our DFT code", "energy_above_hull_meV_per_atom": 9, "magnetic_order_without_4f_moments": "none"}, "notes_on_the_results": {"notes": ["The bands have a gap of 3.47 eV, against a gap of 3.50 eV without spin–orbit coupling. The 4f electrons of Sm are held in the core. That leaves out their moments, which would scatter the carriers, and their levels, which may lie in the gap and trap them.", "Within 0.3 eV of their bottom, the conduction bands have minima at Γ (one valley, shared by 2 bands) and at Γ (one valley, 0.09 eV higher).", "The highest power factor is sought among the dopings of 10¹⁷ to 10²¹ per cm³ that give the coefficient the carriers' own sign, and leave the Fermi level within 0.5 eV of the gap. At 900 K it is still rising at one of those limits.", "The remaining notes are on the crystal's structure and ground state.", "The crystal lies 9 meV per atom above another structure of this formula, one built by analogy with a form of Ba₂NdNbO₆, in space group C2/m."]}, "run_times": {"this_property": ["VASP, r²SCAN single point, 2 runs (10 atoms): 46 s (3×3×3 k-mesh, light settings) and 85 s (5×5×5 k-mesh) on 4 vCPUs (AMD EPYC).", "VASP, r²SCAN single point with band energies (10 atoms, 4×4×4 k-mesh, bands at 41 k-points): 3.2 min on 4 vCPUs (AMD EPYC).", "VASP, r²SCAN+SOC single point with band energies, 3 runs (10 atoms, 4×4×4 k-mesh): from 6.8 min (bands at 16 k-points) to 7.9 min (bands at 53 k-points) on 16 vCPUs, summing to 22 min.", "BoltzTraP2, band interpolation and Boltzmann transport (10 atoms, 12 bands, 115 irreducible k-points): 5 s on 4 vCPUs (AMD EPYC).", "BoltzTraP2, band interpolation and search for valleys (10 atoms, 12 bands, 115 irreducible k-points): 2 s on 4 vCPUs (AMD EPYC).", "Together these used 6.3 vCPU-hours."]}}